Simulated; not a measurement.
{"formula": "Ca3Cr2Si4O14", "space_group": "C2/c", "property": "orbital make-up of the electronic states", "method": {"name": "r²SCAN+U (U = 1 eV on Cr), with Löwdin's projections of the states", "program": "our DFT code", "known_error": "In our tests on eleven compounds of Cr to Ni, VASP's U, which acts on other orbitals than our DFT code's, gave the d states 1 to 9 points more of the valence edge, in one made the lowest empty state another band's, and moved the d states' centre up by up to 0.4 eV and the anion's p down by up to 0.6 in the five where those were compared, while another choice of orbitals often changes a share by 10 to 60% of itself."}, "notes": ["Our DFT code projects the states on free atoms' orbitals, made orthogonal by Löwdin's method, and our own script averages over energy, so counts and shares are approximate.", "A shell's centre is the mean energy of the middle 80% of its filled states, over all its element's atoms, and its marks are the means around their 10% and 90% points. Its count includes its share of the bonds, so a formally empty shell has one too.", "What a shell has below the lowest energy that is counted, as in the 2s bands of N, O and F, is left out, so its count can be short.", "Energies are from the valence-band top, and states are counted down to −12 eV. A shell may have gaps between its marks, so its centre is a mean and needn't be a level. Weight in a distant band can pull a mark far out, and the centre too.", "The U lowers the filled states of the shell that it acts on and raises the empty ones, so these figures depend on its size.", "The shares of the highest filled and the lowest empty state are means over any states that are degenerate with them. Those within 0.3 eV can differ, since a flatter band nearby can outweigh that state.", "The rest of the states lies in shells that aren't named, such as most elements' outer s, or in no orbital, as between the atoms. Most metals' empty p shells aren't projected on, so their neighbours' counts and shares take in part of that weight.", "The empty d shell of Ca is projected on for the shares, and not for the counts.", "The d shell of Ca is wide enough to take in part of the neighbours' states, so its weight in the filled states can be too high.", "The remaining notes are on the crystal's structure and ground state.", "In our tests on oxides, the gap in r²SCAN with a U missed measured ones by 0.5 eV on average, and was about as often too wide as too narrow.", "r²SCAN+U can choose the wrong magnetic order, or give one to a crystal that really has none."], "values": {"filled_shells": {"Cr 3d": {"electrons_per_atom": 4.1, "centre_eV": -2.47, "lower_mark_eV": -5.7, "upper_mark_eV": -0.4}, "Si 3p": {"electrons_per_atom": 0.9, "centre_eV": -6.44, "lower_mark_eV": -8.8, "upper_mark_eV": -3.9}, "O 2p": {"electrons_per_atom": 5.2, "centre_eV": -4.47, "lower_mark_eV": -7.5, "upper_mark_eV": -2.3}}, "shares_within_0.3_eV_of_the_valence_band_top_percent": {"Cr 3d": 51, "O 2p": 42, "Ca 3d": 2, "Si 3p": 1, "the rest": 4}, "shares_within_0.3_eV_of_the_conduction_band_bottom_percent": {"Cr 3d": 72, "O 2p": 16, "Si 3p": 2, "Ca 3d": 1, "the rest": 10}, "shares_of_the_highest_filled_state_percent": {"O 2p": 55, "Cr 3d": 39, "Ca 3d": 2, "Si 3p": 1, "the rest": 3}, "shares_of_the_lowest_empty_state_percent": {"Cr 3d": 73, "O 2p": 14, "Si 3p": 3, "Ca 3d": 1, "the rest": 9}}, "structure": {"cell": {"a": 16.971, "b": 7.579, "c": 10.002, "beta": 124.21}, "sites": [["Ca", "4e", 0, 0.3356, 0.25], ["Ca", "8f", 0.2015, 0.0309, 0.4628], ["Cr", "4a", 0, 0, 0], ["Cr", "4e", 0, 0.7953, 0.25], ["Si", "8f", 0.1278, 0.3357, 0.6526], ["Si", "8f", 0.1718, 0.2934, 0.149], ["O", "8f", 0.0574, 0.4064, 0.6984], ["O", "8f", 0.0718, 0.0285, 0.7285], ["O", "8f", 0.0856, 0.1959, 0.5049], ["O", "8f", 0.0915, 0.1732, -0.0003], ["O", "8f", 0.1638, 0.4989, 0.0882], ["O", "8f", 0.1805, 0.288, 0.3161], ["O", "8f", 0.2278, 0.2755, 0.8259]], "relaxed_in": "r²SCAN+U (U = 1 eV on Cr)", "starting_structure": "a calculated one from the Materials Project"}, "ground_state": {"method": "r²SCAN+U", "program": "our DFT code", "energy_above_hull_meV_per_atom": 57, "magnetic_order": "ferrimagnetic"}, "notes_on_the_results": {"notes": ["The remaining notes are on the crystal's structure and ground state.", "Its opposed Cr moments are equal, as in an antiferromagnet, and it counts as ferrimagnetic only because no symmetry relates their sites."]}, "run_times": {"this_property": ["Our DFT code, r²SCAN+U single point with density of states, 2 runs (46 atoms, 4×4×4 k-mesh, 9×9×9 k-mesh for the density of states, spin-polarised): 9.1 to 12 min each on 16 vCPUs (Intel Xeon).", "Of these, the runs added for the analysis of the shells (methods run: r²SCAN+U) used 2.4 vCPU-hours.", "Of these, the runs added for the analysis of the band edges (methods run: r²SCAN+U) used 3.2 vCPU-hours.", "A calculation may also rest on runs that weren't added for it."]}}